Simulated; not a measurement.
{"what": "The least recoil energy that knocks F off a surface, as in sputtering and in the ion step of plasma atomic layer etching", "surface": "bare Al(110), then modified (added F: 1 in the cell, or 1.1 per nm²)", "kick": "It's given to the F atom, along the outward normal.", "series": "Other records change the material, its ending, the modifier, its coverage, the kicked atoms or the angle.", "method": "Born–Oppenheimer molecular dynamics in plane-wave PAW DFT, with r²SCAN in VASP, a cutoff of 400 eV and no dipole correction. It has a shifted 2×2 mesh, Gaussian smearing of 0.2 eV, whose free energy it follows, and the PAW files Al and F.", "search": "The kicked atoms are given one common velocity, and the rest start still, at 0 K. Velocity Verlet moves them on VASP's forces, with no thermostat and a time step that keeps each move under about 0.1 Å. As bonds stretch, the electrons are solved again from spin-polarised starts, and a lower state is taken. A trial near the threshold then goes back to about where that state became the lower. The energy that it still gains is added to the outward motion of the kicked atoms and their ligands. A trial ends once the leading atom has turned back, or has come clear, with whatever it carries, by 2.5 Å more than the covalent radii's sum and at least 4 Å, or by 0.8 Å less once it's over the whole slab and pulled by under 0.2 eV/Å. One that does neither in 1.6 ps or 700 steps, or that nears the slab's next image, counts as not leaving. One that is clear counts as leaving if it has energy to spare. That is its kinetic energy along the normal, less the binding that remains and the numerical drift of the total energy, of which a hot molecule, or one with atoms that weren't kicked, is charged only its rise's share. The binding comes from the slab and the fragment calculated apart, each neutral and as it stands. Kicks are tried until one that takes it off and one that doesn't lie within 6%. That assumes that a stronger kick never does less, which can fail where the atom runs into others or can take them with it. Where that seemed likely, a weaker kick was tried too.", "limits": "This is one site and one direction, and counts only the first flight. What leaves is taken to be neutral, and the electrons stay in their lowest state that was found. Their total spin is free to change, which a real flight may be too quick for, and would then cost more. There are no vibrations, which would spread the threshold, and no spin–orbit coupling, which would lower it for a heavy open-shell atom. It isn't the ion energy at which sputtering begins, since an ion passes on only part of its energy, and that has to be turned outwards.", "check_against_measurements": "Three thresholds in r²SCAN were checked against electron-beam damage. A threshold's largest part is the energy to free an atom, which was checked by 24 elements' cohesive energies, without zero-point or spin–orbit terms. In r²SCAN those are a mean of 0.36 eV (6%) off, and the differences between elements 0.51 eV (25%), of which 94% have the right sign. The three thresholds meet the marks that were set beforehand, but those differences miss theirs, of 20%, so a comparison between elemental solids is rough. Its bonds to other elements weren't checked.", "slab": "Al₆₄F, over 90 Å². The slab was cut from the bulk crystal, with 8 atomic layers. The lowest 3 are held at the bulk's places. The modified layer is the lowest, in r²SCAN+rVV10 in our DFT code, of those that learned potentials proposed after 5,356 trial structures. A plasma leaves a layer that is less ordered, and often thicker. Its lattice is r²SCAN+rVV10's, from our DFT code. Its free atoms were relaxed in r²SCAN in VASP, to a largest force of 0.03 eV/Å.", "threshold_in_r²SCAN": {"eV": 6.57, "between_eV": [6.238, 6.581], "found": "where the spare energy vanishes, by interpolation", "the_F_leaves_just_above_it_as": "F", "ratio_to_the_frozen_removal_energy": 1.19}, "doubts": ["Some of these results are doubtful; see the notes after them."], "the_kicked_atoms": {"about": "In r²SCAN, before the kick. Bonds are judged by distance, up to 1.25 times the covalent radii's sum, but none is counted between a compound's cations, and only one for an H on a non-metal. Bader's charges scatter by about 0.1 e between like atoms.", "kicked_mass_Da": 19.0, "depth_of_the_F_under_the_highest_atom_Å": 0.0, "bonds_to_the_rest_Å": {"F–Al": [1.68]}, "Bader_charges_e": {"the_kicked_F": -0.89, "mean_of_the_atoms_that_hold_it": {"Al": 0.88}}}, "frozen_removal_energy": {"about": "The energy to take the kicked atoms far away with every atom frozen, theirs and the slab's, as single points on the r²SCAN structure. The slab and the free atoms are each neutral, and each the lowest that a few starting spins led to. The other methods start from r²SCAN's electronic states, and only rVV10 has long-range dispersion. Nothing relaxes, so it's more than a desorption energy.", "eV": {"r²SCAN": 5.51, "r²SCAN+rVV10": 5.54, "PBEsol": 5.74, "RPBE": 5.24}, "the_methods": "agree that it costs energy", "spread_eV": 0.5, "spread_%_of_r²SCAN's": 9.0, "moments_in_r²SCAN_μB": {"free F": 1, "the slab that is left": 0.01}}, "trials_in_r²SCAN": [{"kick_eV": 6.238, "outcome": "F comes clear, but would fall back", "after_fs": 110, "steps_calculated": 47, "highest_rise_Å": 3.92, "kinetic_energy_along_the_normal_eV": 0.33, "binding_that_remains_eV": 1.07, "spare_eV": -0.63, "gained_by_changes_of_spin_state_eV": 0.03, "drift_of_the_total_energy_%_of_the_kick": -1.8}, {"kick_eV": 6.581, "outcome": "F leaves", "after_fs": 75, "steps_calculated": 42, "highest_rise_Å": 3.56, "kinetic_energy_along_the_normal_eV": 1.11, "binding_that_remains_eV": 1.07, "spare_eV": 0.03, "gained_by_changes_of_spin_state_eV": 0.03, "drift_of_the_total_energy_%_of_the_kick": 0.1}, {"kick_eV": 8.008, "outcome": "F leaves", "after_fs": 49, "steps_calculated": 38, "highest_rise_Å": 3.22, "kinetic_energy_along_the_normal_eV": 2.9, "binding_that_remains_eV": 1.07, "spare_eV": 1.88, "gained_by_changes_of_spin_state_eV": 0.03, "drift_of_the_total_energy_%_of_the_kick": -0.6}], "the_slowest_flight_that_left": {"about": "In r²SCAN, after the kick of 6.581 eV. The rise, the kinetic energy and the pull are along the normal, for the centre of mass of the kicked atoms with any ligands that hung on them, less any that have broken away. Their moment is that within the PAW spheres, which hold only part of it.", "columns": ["fs", "rise_Å", "kinetic_energy_eV", "the_cell's_potential_energy_eV", "pull_back_eV_per_Å", "moment_μB"], "rows": [[6.87, 0.54, 5.15, 1.4, 3.39, 0.0], [14.92, 1.07, 3.58, 2.79, 2.61, 0.0], [22.86, 1.51, 2.64, 3.58, 1.83, 0.0], [34.17, 2.04, 1.75, 4.28, 2.05, 0.0], [47.46, 2.58, 1.47, 4.78, 0.57, 0.29], [59.46, 3.02, 1.27, 5.09, 0.43, 0.4], [74.97, 3.56, 1.11, 5.37, 0.21, 0.44]], "hardest_pull_eV_per_Å": 3.42, "at_a_rise_of_Å": 0.36, "as_F_comes_clear": {"angle_from_the_normal_deg": 0, "kinetic_energy_of_its_sideways_motion_eV": 0.0, "kinetic_energy_of_the_slab_eV": 0.11, "largest_move_of_an_atom_of_the_slab_Å": 0.94}}, "least_energy_of_a_particle_that_could_give_the_kick": {"about": "By the kinematics of one elastic head-on collision, from the r²SCAN threshold. They hold only for one direct hit from behind the atom, as by an electron that has crossed a thin foil, and aren't thresholds for a plasma's ions.", "an_ion_eV": {"He": 11.4, "Ne": 6.57, "Ar": 7.52, "Kr": 10.9, "Xe": 14.9}, "an_electron_keV": 54.0}, "tests_of_the_method": {"The frozen removal energy in r²SCAN on a shifted 3×4 mesh": {"eV": 5.45, "difference_eV": -0.05, "difference_%": -1.0}}, "structure": {"about": "In Å, with atoms counted from 0.", "cell": [[11.281, 0.0, 0.0], [0.0, 7.977, 0.0], [0.0, 0.0, 25.7]], "symbols": ["Al", "Al", "Al", "Al", "Al", "Al", "Al", "Al", "Al", "Al", "Al", "Al", "Al", "Al", "Al", "Al", "Al", "Al", "Al", "Al", "Al", "Al", "Al", "Al", "Al", "Al", "Al", "Al", "Al", "Al", "Al", "Al", "Al", "Al", "Al", "Al", "Al", "Al", "Al", "Al", "Al", "Al", "Al", "Al", "Al", "Al", "Al", "Al", "Al", "Al", "Al", "Al", "Al", "Al", "Al", "Al", "Al", "Al", "Al", "Al", "Al", "Al", "Al", "Al", "F"], "positions": [[1.41, 1.994, 2.0], [1.41, 5.983, 2.0], [4.23, 1.994, 2.0], [4.23, 5.983, 2.0], [7.051, 1.994, 2.0], [7.051, 5.983, 2.0], [9.871, 1.994, 2.0], [9.871, 5.983, 2.0], [2.82, 3.988, 3.41], [2.82, 0.0, 3.41], [5.64, 3.988, 3.41], [5.64, 0.0, 3.41], [8.461, 3.988, 3.41], [8.461, 0.0, 3.41], [0.0, 3.988, 3.41], [0.0, 0.0, 3.41], [4.23, 5.983, 4.82], [4.23, 1.994, 4.82], [7.051, 5.983, 4.82], [7.051, 1.994, 4.82], [9.871, 5.983, 4.82], [9.871, 1.994, 4.82], [1.41, 5.983, 4.82], [1.41, 1.994, 4.82], [5.64, 0.0, 6.234], [5.64, 3.988, 6.24], [8.465, 0.0, 6.247], [8.466, 3.989, 6.243], [0.0, 0.0, 6.261], [0.0, 3.989, 6.255], [2.816, 0.0, 6.246], [2.814, 3.989, 6.243], [7.056, 1.989, 7.72], [7.056, 5.989, 7.72], [9.876, 2.0, 7.739], [9.876, 5.977, 7.739], [1.405, 2.0, 7.738], [1.405, 5.977, 7.738], [4.225, 1.989, 7.72], [4.225, 5.989, 7.72], [8.476, 3.989, 9.14], [8.451, 0.001, 9.122], [0.0, 3.989, 9.17], [0.0, 0.0, 9.172], [2.805, 3.989, 9.139], [2.83, 0.001, 9.121], [5.64, 3.989, 9.114], [5.641, 0.0, 9.113], [9.874, 6.014, 10.649], [9.874, 1.965, 10.649], [1.407, 6.013, 10.648], [1.407, 1.965, 10.649], [4.234, 5.979, 10.58], [4.234, 2.0, 10.58], [7.047, 5.979, 10.58], [7.047, 2.0, 10.58], [0.001, 0.001, 12.055], [0.0, 3.99, 11.916], [2.884, 0.001, 11.868], [2.824, 3.99, 11.886], [5.641, 0.001, 11.87], [5.64, 3.99, 11.883], [8.398, 0.001, 11.869], [8.457, 3.99, 11.886], [-0.001, 0.0, 13.732]], "held_atoms": [0, 1, 2, 3, 4, 5, 6, 7, 8, 9, 10, 11, 12, 13, 14, 15, 16, 17, 18, 19, 20, 21, 22, 23], "kicked_atoms": [64], "direction_of_the_kick": [0, 0, 1], "moves_of_over_0.2_Å_by_the_end_of_the_trial_at_6.581_eV": {"Al 56": [0.0, 0.0, 0.94], "F 64": [0.0, 0.0, 3.56]}}, "notes_on_the_results": {"doubts": ["At 6.238 eV much binding remained where the trajectory stopped, 1.07 eV (17% of the kick). That usually means that the fragment still shares charge with the slab, which r²SCAN exaggerates. Any further loss to the slab is neglected.", "At 6.581 eV much binding remained where the trajectory stopped, 1.07 eV (16% of the kick). That usually means that the fragment still shares charge with the slab, which r²SCAN exaggerates. Any further loss to the slab is neglected."]}, "run_times": ["r²SCAN relaxation in VASP (65 atoms): 845 s on 32 vCPUs (AMD EPYC).", "single point in VASP (r²SCAN), 8 runs (63 to 65 atoms): 174 to 465 s each on 32 vCPUs (AMD EPYC).", "single points of a free atom or molecule in VASP, in several spin states (r²SCAN), 2 runs (1 to 2 atoms): 45 to 97 s each on 16 vCPUs (AMD EPYC, Intel Xeon).", "a leg of a r²SCAN trajectory in VASP, 5 runs (65 atoms): 1,561 to 4,878 s each on 32 vCPUs (AMD EPYC, Intel Xeon).", "single points in VASP (r²SCAN, r²SCAN+rVV10, PBEsol, RPBE), 2 runs (64 to 65 atoms): 158 to 490 s each on 32 vCPUs (Intel Xeon).", "single points of a free atom or molecule in VASP, in several spin states (r²SCAN, r²SCAN+rVV10, PBEsol, RPBE) (1 atoms): 59 s on 16 vCPUs (AMD EPYC).", "r²SCAN single point in VASP, with Bader's charges by critic2 (65 atoms): 251 s on 32 vCPUs (AMD EPYC)."]}